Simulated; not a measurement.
{"formula": "NpOCl", "space_group": "R-3m", "property": "Bader charges", "method": {"name": "r²SCAN+rVV10, with Bader's analysis of the density", "program": "our DFT code", "known_error": "In our tests on over 100 crystals, our DFT code's and VASP's mean charges of an element differed by 0.01 e in the median, and by about 0.3 e at most, in perchlorates, where our DFT code's match a calculation with all the electrons."}, "notes": ["A Bader charge is not an oxidation state: in a salt it's usually smaller, and in an alloy it also counts how the atoms share the space.", "Our own script averages the atoms' charges, and gives any maximum of the density on a bond between two like atoms of a non-metal or metalloid to those atoms.", "The values leave out spin–orbit coupling.", "The remaining notes are on the crystal's structure and ground state.", "A partly filled 5f shell has several states in r²SCAN, and a calculation can end in one that is up to 0.1 eV per atom above the lowest, with another gap and another ranking of the magnetic orders.", "The ground state's moments on neptunium are the spins alone, without the orbital moments that spin–orbit coupling brings. The real moments on neptunium, and their order, may be quite different, or they may vanish.", "r²SCAN puts the filled 5f levels of neptunium too high and the empty ones too low, so the real gap may be much wider than r²SCAN's, as it was by 1.5 to 2 eV in our tests of three dioxides.", "With spin–orbit coupling a gap in r²SCAN+rVV10 is usually too narrow, so it needn't be nearer the real one than the gap without.", "r²SCAN+rVV10 can choose the wrong magnetic order, or give one to a crystal that really has none."], "caution": "The crystal's structure or ground state is in some doubt; see the notes after the results.", "values": {"mean_charges_e": {"Np": 2.1, "O": -1.36, "Cl": -0.73}, "mean_basin_volumes_Å3": {"Np": 19.3, "O": 13.4, "Cl": 30.3}}, "structure": {"cell": {"a": 3.939, "c": 28.328}, "sites": [["Np", "6c", 0, 0, 0.2196], ["O", "6c", 0, 0, 0.1359], ["Cl", "6c", 0, 0, 0.3842]], "relaxed_in": "r²SCAN+rVV10", "starting_structure": "a calculated one from the Open Quantum Materials Database"}, "ground_state": {"method": "r²SCAN+rVV10", "program": "our DFT code", "energy_above_hull_meV_per_atom": 100, "magnetic_order": "antiferromagnetic"}, "notes_on_the_results": {"notes": ["The remaining notes are on the crystal's structure and ground state.", "The crystal lies 100 meV per atom above another structure of this formula, one built by analogy with a form of PuOCl, in space group P4/nmm.", "In its magnetic order, a distortion strains the crystal by up to 0.6% and shifts atoms by up to 0.04 Å, which is averaged out in the structure that is given."]}, "run_times": {"this_property": ["Our DFT code, r²SCAN+rVV10 single point with Bader charges (12 atoms, 160 k-points, spin-polarised): 54 s on 16 vCPUs (AMD EPYC)."]}}